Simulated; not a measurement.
{"formula": "Ca2RuO4", "space_group": "Pbca", "property": "Bader charges", "method": {"name": "r²SCAN, with Bader's analysis of the density", "program": "our DFT code", "known_error": "In our tests on over 100 crystals, our DFT code's and VASP's mean charges of an element differed by 0.01 e in the median, and by about 0.3 e at most, in perchlorates, where our DFT code's match a calculation with all the electrons."}, "notes": ["Sites are numbered by element in the order of the structure's list, and are given only where an element's atoms differ by 0.05 e or more.", "A Bader charge is not an oxidation state: in a salt it's usually smaller, and in an alloy it also counts how the atoms share the space.", "Our own script averages the atoms' charges, and gives any maximum of the density on a bond between two like atoms of a non-metal or metalloid to those atoms.", "The remaining notes are on the crystal's structure and ground state.", "r²SCAN can choose the wrong magnetic order, or give one to a crystal that really has none."], "caution": "The crystal's structure or ground state is in some doubt; see the notes after the results.", "values": {"mean_charges_e": {"Ca": 1.58, "Ru": 1.8, "O": -1.24}, "charges_of_unlike_sites_e": {"O1": -1.28, "O2": -1.2}, "mean_basin_volumes_Å3": {"Ca": 11.9, "Ru": 10.7, "O": 13.7}}, "structure": {"cell": {"a": 5.356, "b": 5.728, "c": 11.631}, "sites": [["Ca", "8c", -0.0004, 0.0675, 0.3532], ["Ru", "4a", 0, 0, 0], ["O", "8c", 0.0754, 0.0248, 0.8357], ["O", "8c", 0.1897, 0.1965, 0.5295]], "relaxed_in": "r²SCAN", "starting_structure": "a measured one from the Crystallography Open Database"}, "ground_state": {"method": "r²SCAN", "program": "our DFT code", "energy_above_hull_meV_per_atom": 21, "magnetic_order": "antiferromagnetic"}, "notes_on_the_results": {"notes": ["The remaining notes are on the crystal's structure and ground state.", "Without a U, the gap in r²SCAN of a compound with moments on an open d shell can be several times too narrow.", "The ground state leaves out spin–orbit coupling, which is strong on Ru, and can change or remove the moments, and with them the order and any gap."]}, "run_times": {"this_property": ["Our DFT code, r²SCAN single point with Bader charges (28 atoms, 320 k-points, spin-polarised): 71 s on 16 vCPUs (AMD EPYC)."]}}